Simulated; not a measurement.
{"formula": "W2C", "space_group": "P-31m", "property": "thermal expansion", "method": {"name": "the quasi-harmonic approximation to first order (Grüneisen's relation), by finite displacements in r²SCAN", "program": "The DFT code for the forces and stresses, with our own scripts for the phonons and their sums", "known_error": "In our test of r²SCAN on 24 metals, mostly elements, the mean coefficient near 300 K was typically 10% from the measured one, and nine in ten were within 27%, while along an axis r²SCAN and PBEsol differed by up to 7 × 10⁻⁶/K in seven metals, and by 17 in a layered one."}, "notes": ["The phonons are frozen waves at 2 special wavevectors, in supercells of up to 18 atoms, with the crystal pulled and pushed by up to 0.8%.", "The modes and the stiffness are kept as at 0 K, so above 300 K a real crystal's coefficient usually rises further than these do.", "The full quasi-harmonic approximation, which lets the crystal soften as it swells and here, as a simplification, takes each frequency as a straight line in the strain, is no surer than the first order.", "In our test, a finer set of wavevectors typically moved the Grüneisen parameter of a group of modes by under 0.1, but by up to 0.4, and its mean frequency by up to 6%.", "The listed modes are at the volume of 0 K, and their Grüneisen parameters are for pressure from all sides. A single mode's is less sure than a group's, above all at a low frequency.", "In a metal the axes are much less sure than their mean.", "Left out are defects, melting and other changes of phase, and any anharmonicity beyond the modes' shift with strain.", "A mean coefficient is over the directions, and at one temperature unless a range is named. The bulk moduli are Reuss's bound. Those at 0 and 300 K are the static lattice's at those temperatures' volumes, so they have only the softening that comes from swelling. The modes are grouped by frequency, and their Grüneisen parameters are weighted by heat capacity. Those, the thermal pressures and any compliances are at the volume of 0 K with zero-point motion, and the mean coefficient is the thermal pressure over three times the modulus there.", "The values leave out spin–orbit coupling."], "caution": "The crystal's structure or ground state is in some doubt; see the notes after the results.", "values": {"mean_linear_expansion_at_300_K_1e-6_per_K": 5.5, "expansion_by_axis_at_300_K_1e-6_per_K": {"a": 5.6, "b": 5.6, "c": 5.2}, "thermal_pressure_by_axis_at_300_K_MPa_per_K": {"a": 5.7, "b": 5.7, "c": 5.8}, "compliances_at_0_K_per_TPa": {"S11 + S12": 2.14, "S13": -1.12, "S33": 3.06}, "mean_linear_expansion_by_temperature_1e-6_per_K": {"100 K": 3.6, "200 K": 4.8, "300 K": 5.5, "400 K": 5.9, "500 K": 6.1, "700 K": 6.4, "1000 K": 6.6, "1300 K": 6.8}, "mean_linear_expansion_from_300_to_1000_K_1e-6_per_K": 6.3, "fully_quasi_harmonic_expansion_at_300_K_1e-6_per_K": 5.7, "electrons_part_of_expansion_1e-6_per_K": 0.1, "mean_gruneisen_parameter_at_300_K": 2.13, "mean_frequency_by_third_of_the_modes_cm-1": {"lowest": 104, "middle": 162, "highest": 668}, "gruneisen_parameter_by_third_of_the_modes": {"lowest": 2.3, "middle": 2.2, "highest": 1.7}, "part_of_mean_expansion_by_third_of_the_modes_1e-6_per_K": {"lowest": 2.4, "middle": 2.2, "highest": 0.8}, "thermal_pressure_at_300_K_MPa_per_K": 5.7, "zero_point_swelling_percent_of_volume": 0.4, "volume_at_300_K_Å3_per_atom": 12.56, "density_at_300_K_g_per_cm3": 16.73, "static_bulk_modulus_GPa": 353, "bulk_modulus_at_0_K_GPa": 347, "bulk_modulus_at_300_K_GPa": 342, "heat_capacity_at_constant_pressure_at_300_K_J_per_K_mol_atoms": 20.4, "specific_heat_at_300_K_J_per_g_K": 0.161, "electrons_part_of_heat_capacity_J_per_K_mol_atoms": 0.4, "calculated_wavevectors": [{"at": "M", "percent_of_zone": 50.0, "modes_as_cm-1_and_gruneisen_parameter": [[92, 2.0], [93, 4.1], [97, 2.5], [97, 1.2], [110, 1.4], [111, 3.6], [113, 2.4], [124, 1.4], [131, 2.3], [134, 2.5], [141, 1.9], [144, 2.0], [146, 2.5], [151, 2.6], [159, 1.6], [165, 2.4], [199, 1.75], [213, 2.03], [616, 1.86], [622, 1.89], [637, 1.84], [659, 1.64], [661, 1.72], [664, 1.65], [680, 1.62], [719, 1.75], [734, 1.62]]}, {"at": "L", "percent_of_zone": 50.0, "modes_as_cm-1_and_gruneisen_parameter": [[83, 2.3], [84, 3.0], [86, 2.7], [87, 2.2], [103, 1.7], [107, 2.4], [113, 2.1], [118, 1.4], [128, 1.9], [132, 3.2], [133, 2.1], [141, 1.8], [144, 2.2], [149, 2.5], [159, 2.3], [199, 1.94], [199, 2.16], [208, 2.09], [622, 1.9], [631, 1.87], [638, 1.81], [668, 1.65], [670, 1.65], [679, 1.6], [684, 1.72], [717, 1.62], [724, 1.72]]}]}, "measured": ["Measured on W2C (phase not stated): density 17.3 g/cm³.", "Measured on W2C (hexagonal): density 17.3 g/cm³ (theoretical density, approximate).", "Measured on W2C (hexagonal close-packed, P63/mmc): density 17.34 g/cm³ (X-ray density).", "Measured on W2C (hexagonal): linear thermal expansion coefficient 5.8 10⁻⁶/K.", "Measured on W2C (phase not stated): linear thermal expansion coefficient 4 10⁻⁶/K (298 to 1273 K).", "Measured on W2C (phase not stated): linear thermal expansion coefficient 8.1 10⁻⁶/K (along c).", "Measured on W2C (phase not stated): linear thermal expansion coefficient 3.8 10⁻⁶/K (298 to 1273 K).", "Measured on W2C (phase not stated): linear thermal expansion coefficient 6 10⁻⁶/K (293 to 1273 K).", "Measured on W2C (phase not stated): linear thermal expansion coefficient 3.84 10⁻⁶/K (273 to 1473 K)."], "structure": {"cell": {"a": 5.226, "c": 4.744}, "sites": [["W", "6k", 0.3321, 0, 0.2476], ["C", "1a", 0, 0, 0], ["C", "2d", "1/3", "2/3", 0.5]], "relaxed_in": "r²SCAN", "starting_structure": "a calculated one from the Open Quantum Materials Database"}, "ground_state": {"method": "r²SCAN", "program": "dft", "energy_above_hull_meV_per_atom": 127, "magnetic_order": "none"}, "notes_on_the_results": {"notes": ["The wavevectors were chosen by the learned potentials PET-OMAD and PET-MAD, which give 4.9 and 4.9 × 10⁻⁶/K for the mean coefficient, on structures that the potentials relaxed and DFT didn't. In our tests such a set typically missed a denser one's mean coefficient by 1%, and one time in ten by 4%, and an axis by three times as much.", "No mode at these wavevectors has a negative Grüneisen parameter.", "In DFT the crystal has no imaginary mode at the wavevectors that were calculated for these numbers, near the volume that zero-point motion gives it. The electrons are smeared by 0.25 eV, which can hide an instability that comes from states near the Fermi level. The crystal is stable throughout the zone in the learned potentials PET-OMAD, PET-MAD and PET-OMat, on structures that the potentials relaxed and DFT didn't.", "A separate calculation of its harmonic spectrum, by frozen waves, found no imaginary mode at its own wavevectors.", "The remaining notes are on the crystal's structure and ground state.", "Another structure of this formula, one from the Materials Project in space group Pbcn, lies 16 meV per atom below the crystal."]}, "run_times": {"this_property": ["The learned potential PET-OMAD, relaxation, and quasi-harmonic phonons in supercells (9-atom unit cell): 3.0 min on 4 vCPUs (AMD EPYC).", "The learned potential PET-MAD, relaxation, and quasi-harmonic phonons in supercells (9-atom unit cell): 3.5 min on 4 vCPUs (AMD EPYC).", "The learned potential PET-OMat, relaxation, and quasi-harmonic phonons in supercells (9-atom unit cell): 3.0 min on 4 vCPUs (AMD EPYC).", "r²SCAN single point, 14 runs (9 atoms, 9×9×9 k-mesh): 12 to 20 s each on 4 vCPUs (AMD EPYC), summing to 3.8 min.", "r²SCAN single point, 72 runs (18 atoms): from 12 s (120 k-points) to 49 s (144 k-points) on 16 vCPUs, summing to 23 min.", "Together these used 7.0 vCPU-hours."]}}